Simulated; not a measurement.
{"formula": "Mn2TiAl", "space_group": "P4/mmm", "property": "optical response and colour of a metal", "method": {"name": "r²SCAN", "program": "dft", "known_error": "In our tests on 21 metals, its reflectance near 633 nm missed the measured one by 4 percentage points in the median, but by 19 to 28 in copper, TiN and AuAl₂, and in an earlier test by 38 in VN."}, "notes": ["The spectrum is that of independent particles, without local fields or spin–orbit coupling. The free electrons' damping isn't calculated, but taken as 0.1 eV. The transitions between bands are smeared by 0.1 eV, and their lifetimes, which would smooth peaks and dips, are left out.", "A reflectance is a flat surface's at normal incidence, and the colour is that of its mirror reflection in daylight. They and ε are means over polarisations. The film is free-standing and has that mean ε, and the sunlight is AM1.5G. The sphere is far smaller than the wavelength, and a value for a range is a mean over photon energy. The dip is the lowest clear local minimum from 390 to 750 nm, and its place is only rough.", "These are the figures of the magnetic order that is given, and can change much with that order. The plasma energy and colour can be far off if the moments are false.", "The lowest plasmon is taken as the first energy at which ε₁ rises through zero with an ε₂ under 2, or under 5 if that zero is sharp. The strongest peak of energy loss can lie far higher. Over 8 eV ε₁ often grazes zero, so the plasmon can be many eV wide, and another zero could have counted. Its energy hasn't been tested against measurement.", "The remaining notes are on the crystal's structure and ground state.", "r²SCAN can give a metal moments that are too large, or that the real one lacks, and can choose the wrong order.", "r²SCAN's large moments on Mn made several metals' volumes over 5% too large in our tests."], "caution": "The crystal's structure or ground state is in some doubt; see the notes after the results.", "structure": {"cell": {"a": 3.192, "c": 5.785}, "sites": [["Mn", "2g", 0, 0, 0.2486], ["Ti", "1c", 0.5, 0.5, 0], ["Al", "1d", 0.5, 0.5, 0.5]], "relaxed_in": "r²SCAN", "starting_structure": "a calculated one from the Open Quantum Materials Database"}, "values": {"unscreened_plasma_energy_of_free_electrons_eV": 3.0, "least_unscreened_plasma_energy_over_polarisations_eV": 0.21, "polarisation_of_plasmon_and_onset": "across c", "lowest_plasmon_eV": 16.86, "interband_onset_eV": null, "reflectance_percent": {"450 nm": 53, "550 nm": 48, "633 nm": 50, "650 nm": 51}, "permittivity_at_633_nm": {"ε1": 3.9, "ε2": 19}, "dip_in_reflectance": {"wavelength_nm": 560, "reflectance_percent": 47}, "interband_ε2": {"0.5 eV": 21, "0.75 eV": 25, "1 eV": 31, "1.25 eV": 31, "1.5 eV": 26, "2 eV": 18, "3 eV": 17, "5 eV": 11}, "colour_CIELAB": {"L*": 75, "a*": 1, "b*": -4, "C*": 4}, "sunlight_absorbed_by_an_opaque_piece_percent": 47, "daylight_through_a_10_nm_film_percent": 23, "width_of_hyperbolic_range_eV": 0.1, "absorption_of_a_small_sphere_in_water_um2_per_um3": {"400 to 700 nm": 12, "700 to 1350 nm": 4.2}, "mean_interband_ε2_from_800_to_2500_nm": 27}, "ground_state": {"method": "r²SCAN", "program": "dft", "energy_above_hull_meV_per_atom": 17, "magnetic_order": "antiferromagnetic"}, "notes_on_the_results": {"notes": ["The free electrons' plasma energy is 3.00 eV (3.7 across c and 0.2 along c). The plasmon is given for light polarised across c, where the crystal conducts best. That polarisation's ε₁ first rises through zero at 0.54 eV, but with an ε₂ of 21 that is too damped to count as a plasmon. The lowest zero that is sharp, or has little loss, is the plasmon at 16.86 eV.", "Up to 8 eV, the mean ε₂ of the transitions between bands has local peaks of 32 at 1.3 eV and 21 at 2.5 eV. For light polarised across c, the ε₂ of the transitions between bands is already over 1 at 0.3 eV, the lowest energy that is looked at, so no onset is given. A clear window, in which it stays under 1 just above the plasmon, is looked for only where the plasmon lies under 5 eV.", "At 633 nm, depending on the polarisation, it reflects 52% across c and 45% along c, a contrast of 7 points.", "The absorption of a small sphere of it in water has no strong, clear peak between 0.5 and 5 eV, but rises to 50 μm² per μm³ by 5 eV. The sphere's plasmon needs ε₁ near −3.5 and a small ε₂.", "From 0.3 eV, the lowest energy that is looked at, to 0.40 eV the crystal is hyperbolic: ε₁ is negative for one polarisation and positive for another, and in both larger in size than ε₂. The loss matters least at 0.30 eV, where ε is −93 + 51i across c and 73 + 26i along c. Its upper end is set by the positive ε₁, and just beyond it ε is 49 + 51i along c.", "The remaining notes are on the crystal's structure and ground state.", "The crystal lies 17 meV per atom above another structure of this formula, one from the Materials Project in space group Fm-3m.", "Against the structure on which the magnetic orders were first compared, the lowest one's relaxation strains the crystal by up to 3.1%."]}, "run_times": {"this_property": ["r²SCAN single point with independent-particle optics (8 atoms, 1,800 k-points, 900-point k-mesh for the optics, 113 bands, k·p interpolation between the k-points, spin-polarised): 61 s on 16 vCPUs (Intel Xeon)."]}}